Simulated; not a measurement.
{"formula": "Ni3Sn4", "space_group": "C2/m", "property": "dilute substitutional solute", "of": {"solute": "Pd"}, "method": {"name": "r²SCAN supercell, relaxed in a fixed cell and corrected for its strain", "program": "dft", "known_error": "In pure non-magnetic metals, plain r²SCAN missed 22 measured heats of solution by 0.13 eV on average and up to 0.5, 32 changes of volume by 0.6 Å³ and up to 3.8, with transition metals' the worst, and 18 bindings with a vacancy by 0.07 eV and up to 0.2, and all three heats at saturation were 0.3 to 0.7 eV too high; no compound was checked."}, "notes": ["One atom of Pd took the place of one of Ni or Sn in a supercell of 56 atoms that repeats every 9.6 Å, and the atoms were relaxed in the fixed cell. Each of four unlike sites was calculated.", "No site between the atoms was calculated. Each relaxation kept its starting symmetry, so a lower form with less would have been missed. Zero-point motion and the entropy of vibrations are left out.", "An element's sites are numbered in the order in which the structure lists them.", "The values leave out spin–orbit coupling.", "The remaining notes are on the crystal's structure and ground state.", "r²SCAN puts grey tin, the reference for Sn, about 0.1 eV per atom too far below white tin, the metal (against the real difference in Mehl et al., arXiv:2010.07168). So a metal's formation energy can be about 0.1 eV too high for each Sn atom, as our fit to measured intermetallics also finds, with a wide scatter. That changes its energy above the hull only where elemental Sn is a competing phase."], "structure": {"cell": {"a": 12.181, "b": 4.06, "c": 5.2, "beta": 105.09}, "sites": [["Ni", "2a", 0, 0, 0], ["Ni", "4i", 0.2154, 0, 0.3362], ["Sn", "4i", 0.1722, 0, 0.8126], ["Sn", "4i", 0.4274, 0, 0.6864]], "relaxed_in": "r²SCAN", "starting_structure": "a measured one from the Crystallography Open Database"}, "values": {"replaces": "Ni", "site": ["Ni", "2a", 0, 0, 0], "heat_of_solution_from_its_element_eV": -0.95, "chemical_potential_of_the_replaced_atom_for_that_heat_from_its_element_eV": -0.42, "heat_of_solution_at_saturation_eV": 0.06, "change_of_volume_Å3_per_solute_atom": 7.1}, "ground_state": {"method": "r²SCAN", "program": "dft", "energy_above_hull_meV_per_atom": 7, "magnetic_order": "none"}, "notes_on_the_results": {"notes": ["Its heat of solution on Ni1 is −0.95 eV, counted from fcc Pd (space group Fm-3m, ferromagnetic in r²SCAN, unlike the real metal; the moments lower it by about 10 meV per atom), so dissolving it gives off heat. That is for the growth of the host that favours the solute most, with a chemical potential, counted from the element at 0 K, of −0.42 eV for Ni, in equilibrium with elemental Sn. It would be −0.81 eV on Ni2, 0.47 eV on Sn1 and 0.54 eV on Sn2, in the growth that favours each. At saturation the heat on Ni1 is 0.06 eV, with chemical potentials, counted from the elements at 0 K, of −1.01 eV for Pd and −0.42 eV for Ni, in equilibrium with solid NiSn and solid PdSn₂ (structure by analogy). That heat depends on how stable solid PdSn₂ really is, for which only a predicted structure was used. The higher that is, the less dissolves.", "Relaxing moves the nearest atoms: 6 Sn by 0.09 Å outwards on average; 2 Ni by 0.04 Å outwards on average. By the cell's stress and the host's bulk modulus, each atom of Pd would swell the crystal by 7.1 Å³, or 40% of a mean atom's volume. For the fixed cell's strain, 0.01 eV has been taken off its energy there. The Pd has next to no moment."]}, "run_times": {"this_property": ["Choice of a supercell: 3 s on 16 vCPUs (AMD EPYC).", "r²SCAN single point, 11 runs: from 24 s (7 atoms, 1,440 k-points) to 4.6 min (56 atoms, 180 k-points) on 16 vCPUs (AMD EPYC), summing to 23 min.", "r²SCAN relaxation in a fixed cell, 8 runs (56 atoms, 18 k-points): from 36 s (5 steps) to 90 s (6 steps) on 16 vCPUs (AMD EPYC), summing to 8.3 min.", "Together these used 8.3 vCPU-hours.", "Its runs, timed or not, include those on the perfect crystal, but not any shared ones behind its elements' energies and its competing phases."]}}